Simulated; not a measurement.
{"formula": "CeAu2In", "space_group": "Fm-3m", "property": "Mössbauer parameters", "of": {"nucleus": "197Au"}, "method": {"name": "r²SCAN", "program": "dft", "known_error": "In our tests on ten salts, and no alloy, its splittings missed the measured ones by 0.4 mm/s on average, and by as much where they were small."}, "notes": ["The parameters are for atoms at rest. They are calculated with harder PAW data than usual. Velocities are for the γ ray of 77.3 keV. The splitting has the sign of eQVzz, for the ground level's tabulated quadrupole moment Q of +547 mb (Stone, IAEA, INDC(NDS)-0833, 2021).", "The hyperfine field rests on the calculated magnetic order, leaves out its orbital and dipolar parts, which can be as large, and isn't given as a value. It has hardly been tested at this nucleus, and may be several times off.", "Spin–orbit coupling is left out, which can move the gradients at and beside Ce, Au and In. In our tests it moved some heavy elements' by next to nothing, and Bi's in Bi₂Se₃ by over half.", "The gradients are those of the magnetic state, whose order, uneven filling of the orbitals or slight distortion can give a site a gradient or an asymmetry that the structure's symmetry forbids.", "The line was fitted to shifts from −1.47 to +2.45 mm/s, so one outside that range may be further off.", "The remaining notes are on the crystal's structure and ground state.", "r²SCAN leaves the 4f electron of trivalent Ce at the Fermi level, which can make an insulator a metal. A partly filled 4f shell has several states in r²SCAN, and a calculation can end in one that is up to 0.1 eV per atom above the lowest.", "r²SCAN can give a metal moments that are too large, or that the real one lacks, and can choose the wrong order."], "caution": "The crystal's structure or ground state is in some doubt; see the notes after the results.", "values": {"sites": {"Au": {"isomer_shift_mm_per_s": null, "contact_hyperfine_field_T": null}}}, "structure": {"cell": {"a": 7.119}, "sites": [["Ce", "4a", 0, 0, 0], ["Au", "8c", 0.25, 0.25, 0.25], ["In", "4b", 0.5, 0.5, 0.5]], "relaxed_in": "r²SCAN", "starting_structure": "a measured one from the Crystallography Open Database"}, "ground_state": {"method": "r²SCAN", "program": "dft", "energy_above_hull_meV_per_atom": 1, "magnetic_order": "antiferromagnetic", "kind_of_order_is_decided_in_this_method": false}, "notes_on_the_results": {"notes": ["At Au the isomer shift comes out as +5.39 mm/s.", "At Au the calculation gives a quadrupole splitting of 0.00 mm/s, from Vzz = +0.023 along ⟨100⟩ and η = 0 (a coarser mesh of k-points changes it by 0.02 mm/s), with Vzz in 10²¹ V/m². The mesh changes the quadrupole splitting by more than its size, so it isn't given as a value.", "At Au the calculation gives a contact hyperfine field of zero.", "By Löwdin's projections, Au's d orbitals hold 9.61 electrons, and dxy + dx²−y² − (dxz + dyz)/2 − dz² is 0.00, with z along the axis of Vzz. These counts move charge from anions to cations, so they compare only between sites with like neighbours, and to about 0.03 electron. A positive imbalance makes Vzz more positive, but uneven p orbitals, which aren't counted, often outweigh it.", "The isomer shift is against a source in Pt, from the density at the nucleus by a straight line that is fitted to the measured shifts of 12 sites. It misses those by nearly a fifth of their range, so the shift isn't given as a value.", "The structure's symmetry would allow no gradient at Au, but the magnetic order, or a distortion too slight to be shown, breaks that symmetry.", "The remaining notes are on the crystal's structure and ground state.", "One compound that might be among its lowest competing phases, Ce₂Au₃In₅ (space group Pnma, with 80 atoms in its primitive cell), went uncalculated, so the energy above the hull may be too low.", "The magnetic order is undecided, since the lowest states are too close to rank with confidence."]}, "run_times": {"this_property": ["r²SCAN single point with electric field gradients, 2 runs (8 atoms, spin-polarised, 800 eV cutoff): 53 s (972 k-points) and 2.3 min (2,048 k-points) on 16 vCPUs (AMD EPYC).", "r²SCAN single point (8 atoms, 1,372 k-points, spin-polarised): 45 s on 16 vCPUs (AMD EPYC).", "Together these used 63 vCPU-minutes."]}}